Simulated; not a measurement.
{"formula": "BaLu2O4", "space_group": "Pnma", "property": "electric field gradients and quadrupole couplings", "method": {"name": "r²SCAN", "program": "dft", "known_error": "In our tests on 74 crystals, 83 quadrupole couplings of various elements lay typically 10% from the measured ones, and within 25% four times in five, though small ones can be far off."}, "notes": ["The gradients are for atoms at rest. Vzz is the tensor's principal value of largest size. A coupling is the size of eQVzz/h, for the isotope's tabulated quadrupole moment Q (Stone, IAEA, INDC(NDS)-0833, 2021). A site's number counts its element's sites in the structure's order.", "Spin–orbit coupling is left out, which can move the gradients at and beside Lu. In our tests it moved some heavy elements' by next to nothing, and Bi's in Bi₂Se₃ by over half.", "The remaining notes are on the crystal's structure and ground state.", "The gap in r²SCAN is typically 20 to 30% too narrow, by our tests."], "caution": "Some of these results are doubtful; see the notes after them.", "values": {"sites": {"Ba": {"Vzz_1e21_V_per_m2": -12.2, "asymmetry": 0.56, "isotope": "137Ba", "quadrupole_coupling_size_MHz": 69.4, "highest_NQR_line_MHz": 36.5}, "Lu1": {"Vzz_1e21_V_per_m2": 12.6, "asymmetry": 0.05, "isotope": "175Lu", "quadrupole_coupling_size_MHz": 1067, "highest_NQR_line_MHz": 229}, "Lu2": {"Vzz_1e21_V_per_m2": -9.34, "asymmetry": 0.91, "isotope": "175Lu", "quadrupole_coupling_size_MHz": 788, "highest_NQR_line_MHz": 154}, "O1": {"Vzz_1e21_V_per_m2": -1.24, "asymmetry": 0.29, "Vzz_axis": "at 13° to its shortest bond (to Lu)", "isotope": "17O", "quadrupole_coupling_size_MHz": 0.765, "highest_NQR_line_MHz": 0.226}, "O2": {"Vzz_1e21_V_per_m2": 1.0, "asymmetry": 0.87, "Vzz_axis": "at 73° to its shortest bond (to Lu)", "isotope": "17O", "quadrupole_coupling_size_MHz": 0.617, "highest_NQR_line_MHz": 0.167}, "O3": {"Vzz_1e21_V_per_m2": -0.62, "asymmetry": 0.16, "Vzz_axis": "at 37° to its shortest bond (to Lu)", "isotope": "17O", "quadrupole_coupling_size_MHz": 0.381, "highest_NQR_line_MHz": 0.114}, "O4": {"Vzz_1e21_V_per_m2": 1.01, "asymmetry": 0.48, "Vzz_axis": "at 81° to its shortest bond (to Lu)", "isotope": "17O", "quadrupole_coupling_size_MHz": 0.626, "highest_NQR_line_MHz": 0.18}}}, "structure": {"cell": {"a": 10.3, "b": 3.379, "c": 11.931}, "sites": [["Ba", "4c", 0.2464, 0.25, 0.1499], ["Lu", "4c", 0.0724, 0.25, 0.3897], ["Lu", "4c", 0.0781, 0.25, 0.8922], ["O", "4c", 0.07, 0.25, 0.5738], ["O", "4c", 0.2907, 0.25, 0.8461], ["O", "4c", 0.3865, 0.25, 0.5179], ["O", "4c", 0.4805, 0.25, 0.2825]], "relaxed_in": "r²SCAN", "starting_structure": "a calculated one from the Materials Project"}, "ground_state": {"method": "r²SCAN", "program": "dft", "energy_above_hull_meV_per_atom": 0, "magnetic_order": "none"}, "notes_on_the_results": {"notes": ["By Löwdin's projections, O1's p orbital along the axis of Vzz holds 1.68 electrons, and the two across it 1.66 each on average; O2's p orbital along the axis of Vzz holds 1.66 electrons, and the two across it 1.68 each on average; O4's p orbital along the axis of Vzz holds 1.65 electrons, and the two across it 1.67 each on average. These counts move charge from anions to cations, so they compare only between sites with like neighbours, and to about 0.03 electron. So small an imbalance says little about the gradient.", "Where the asymmetry is near 1, Vzz's sign and axis say little.", "The remaining notes are on the crystal's structure and ground state.", "Learned potentials relaxed some other structures of this formula and put them higher, and DFT didn't calculate them, so one may still be lower."]}, "run_times": {"this_property": ["r²SCAN single point with electric field gradients (28 atoms, 96 k-points): 29 s on 16 vCPUs (AMD EPYC).", "r²SCAN single point (28 atoms, 96 k-points): 23 s on 16 vCPUs (AMD EPYC).", "Together these used 14 vCPU-minutes."]}}